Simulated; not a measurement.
{"material": "amorphous SiO₂/largely crystalline HfO₂ with an oxide layer of 50% Ga and 50% Zr", "family": "dipole layers between amorphous silica and largely crystalline hafnia", "design": {"dopant": "Zr", "codopant": "Ga", "share": 50}, "added_cations_1e14_per_cm2": {"Ga": 3.63, "Zr": 3.63}, "method": "Learned potentials made this structure. NEP89 quenched the two films, and PET-MAD relaxed them, and then, with every mass set to 25 u, melted the middle of the stack at 5000 K, held it at 3200 K for 4.5 ps, cooled it to 1400 K in 9 ps and then to 100 K, and relaxed it. r²SCAN at 500 eV (PAW, Γ point, dipole correction) then relaxed it for up to 12 steps, towards 0.12 eV/Å. Atoms tagged 0 stayed where the potentials put them, and those tagged 2 moved as one body. The undoped stacks' and crystalline oxides' values were calculated beforehand in the DFT code, with the same PAW files. A threshold shift is the vacuum step of a blank, which is the same stack with a layer of HfO₂, less this stack's.", "check_against_measurements": "This method missed its check: for six elements, differences between mean shifts were 0.32 V off, where 0.25 was allowed and predicting no change gives 0.44. That supports a large change's direction, and not its size. The other quantities are unchecked. No measured shift was compared for Ga. No measured shift was compared for Zr.", "limits": "There is no silicon channel, gate metal or fixed charge, and the layer was put at the interface by hand. The potentials have no explicit long-range electrostatics. PET-MAD's energies favour large dipoles more than r²SCAN's do, so it probably exaggerates differences between layers. The slab's free faces can set its gap. The melt's height is fixed by an assumed volume for each oxide, which the added thickness mostly repeats.", "note": "This is one small glass. Its step scatters from glass to glass by 0.6 to 1.2 V, depending on the layer, so only the mean of many is a prediction. A state's shares are as the DFT code divides it among the atoms, and another division would give other shares.", "zero_of_the_shifts": "The blank only adds HfO₂ to HfO₂, which should shift nothing, yet its vacuum step lies 0.26 ± 0.05 V from that of the stack with no layer, for an unknown cause. So the zero of these shifts is unsure by about that much, and those from the blank were mostly more negative than the measured ones.", "threshold_shift_of_all_cells_V": {"mean": 0.006, "standard_error": 0.062, "cells": 125, "mean_from_the_stack_with_no_layer": 0.278}, "r2SCAN": {"vacuum_step_hafnia_less_silica_eV": -0.842, "slab_gap_eV": 3.716, "highest_filled_state_shares": {"O": 0.95, "Si": 0.0, "Hf": 0.05, "Ga": 0.0, "Zr": 0.0}, "lowest_empty_state_shares": {"O": 0.37, "Si": 0.01, "Hf": 0.11, "Ga": 0.01, "Zr": 0.51}, "threshold_shift_V": 0.388, "largest_force_left_eV_per_angstrom": 0.111, "dopants": {"Ga": {"effective_coordination_number": 3.97, "oxygen_bond_angstrom": 1.848, "share_of_its_oxygens_on_Si": 0.5, "share_of_its_oxygens_on_Hf": 0.36}, "Zr": {"effective_coordination_number": 5.82, "oxygen_bond_angstrom": 2.105, "share_of_its_oxygens_on_Si": 0.27, "share_of_its_oxygens_on_Hf": 0.73}}, "Si_O_Si_bridges": 40, "oxygens_on_one_Si": 16, "O_O_bonds": 0}, "structure_from_the_learned_potentials": {"cell_angstrom": [10.5, 10.5, 29.0], "elements": "O O Si Si Si O O O Si O O Si O O Si O Si O Si Si O O O O O Si O Si O O O O Si O Si Si O O Si O O O O Si O O O O O O Si O O Si O O O O O O Si O Si O Si Si O O O Si Si O O O O O O O Hf O O Hf O Hf O Hf Hf O Hf O Hf Hf O O Hf O O O Hf O O O O O O Hf O O Hf O O Hf O O Hf O Hf O Hf O Hf Hf Hf O Hf O Hf O O O Hf O O O O O O O O O Hf O O Hf Ga O O O Zr O O Zr Ga Ga Zr O O Ga O O O O O O Zr O", "tags": "1110001110011001101110100001111000000010001001111010111100111110101110002211112111212211122112112221222112211121111121111221221112121211221111121111111111111111111111", "positions_angstrom": [[3.278, 6.233, 14.0], [10.321, 1.313, 9.261], [0.851, 6.754, 11.079], [5.177, 0.056, 6.842], [10.236, 8.836, 7.228], [8.065, 0.122, 8.541], [1.521, 1.752, 12.587], [1.609, 10.491, 10.473], [5.409, 2.024, 11.172], [1.141, 4.42, 7.621], [4.697, 5.555, 5.661], [2.555, 2.58, 11.77], [6.421, 2.687, 12.176], [2.021, 5.082, 5.256], [1.091, 3.98, 6.055], [1.873, 7.969, 11.272], [5.825, 7.19, 10.981], [6.965, 6.523, 6.804], [9.406, 10.471, 9.471], [4.814, 4.558, 9.431], [1.165, 6.136, 9.597], [5.476, 10.496, 8.405], [8.068, 6.501, 9.274], [4.266, 1.364, 6.442], [8.49, 2.088, 6.812], [3.159, 6.142, 5.787], [2.283, 10.496, 5.471], [5.352, 9.856, 9.856], [0.783, 5.809, 12.407], [2.013, 2.573, 10.211], [5.274, 5.818, 10.378], [9.384, 10.019, 6.432], [2.674, 8.983, 5.985], [4.204, 9.258, 6.562], [2.622, 1.268, 6.455], [8.585, 3.684, 6.468], [8.774, 4.814, 7.648], [2.877, 6.382, 7.374], [1.44, 1.253, 9.464], [6.706, 0.15, 6.235], [2.934, 7.616, 5.103], [1.292, 8.655, 6.816], [9.037, 1.746, 12.619], [8.154, 0.487, 6.963], [1.854, 2.555, 5.876], [8.851, 4.778, 11.48], [3.235, 4.689, 9.248], [6.122, 8.42, 9.975], [5.223, 3.096, 9.954], [9.471, 7.399, 7.035], [5.846, 3.4, 17.712], [7.084, 4.106, 5.877], [7.301, 6.867, 11.688], [8.945, 0.086, 12.572], [5.942, 0.533, 10.79], [3.956, 1.776, 11.799], [10.009, 3.853, 5.622], [5.543, 4.683, 8.025], [2.81, 4.048, 12.436], [9.799, 7.233, 10.999], [8.554, 6.246, 10.794], [5.282, 3.73, 19.187], [2.569, 9.44, 11.212], [2.164, 1.002, 8.014], [3.415, 4.567, 13.853], [2.068, 5.464, 8.437], [9.083, 10.173, 11.002], [3.852, 9.406, 10.231], [10.157, 10.298, 13.612], [8.352, 6.4, 7.667], [6.032, 5.204, 6.551], [10.206, 9.215, 8.808], [9.373, 3.357, 22.252], [1.868, 10.217, 21.634], [7.824, 4.294, 20.347], [8.016, 4.251, 13.947], [7.49, 3.224, 17.866], [3.122, 8.216, 19.978], [3.31, 8.618, 22.082], [6.366, 6.436, 14.829], [0.005, 3.356, 14.374], [8.824, 8.683, 18.618], [9.952, 8.701, 23.897], [5.957, 3.759, 21.075], [1.898, 1.622, 23.559], [3.079, 1.581, 21.896], [9.919, 5.215, 13.72], [4.993, 5.757, 21.062], [3.73, 8.295, 13.94], [4.127, 3.399, 22.048], [8.685, 1.438, 22.048], [0.676, 0.081, 19.952], [7.366, 8.945, 19.998], [6.809, 4.774, 22.793], [6.074, 0.144, 20.934], [2.118, 2.943, 17.849], [9.764, 7.051, 22.011], [7.211, 7.764, 23.824], [5.935, 6.638, 22.872], [10.155, 3.679, 18.088], [9.878, 10.192, 21.757], [1.503, 3.573, 21.759], [1.979, 8.669, 23.712], [6.621, 2.07, 21.916], [2.533, 4.216, 15.232], [0.624, 6.944, 23.472], [1.722, 6.833, 21.774], [10.125, 1.935, 20.197], [5.864, 7.326, 19.982], [2.359, 5.12, 19.986], [1.891, 5.048, 23.782], [3.538, 1.317, 18.225], [9.672, 6.824, 18.353], [8.899, 7.04, 14.121], [8.836, 1.893, 18.569], [1.643, 10.468, 18.17], [8.718, 5.261, 22.013], [7.561, 1.12, 19.892], [1.151, 3.536, 19.669], [1.372, 1.225, 15.49], [1.005, 6.78, 19.731], [3.022, 5.194, 22.073], [0.51, 3.406, 23.453], [5.338, 8.187, 18.299], [8.381, 8.56, 22.419], [9.894, 1.441, 23.74], [3.377, 8.426, 17.868], [10.222, 5.166, 20.179], [3.931, 10.174, 17.273], [7.378, 10.354, 22.416], [9.391, 7.186, 16.071], [9.914, 5.232, 23.793], [4.564, 0.983, 19.917], [5.395, 8.409, 21.635], [7.429, 6.872, 21.403], [0.134, 8.605, 19.826], [3.94, 6.784, 23.134], [4.306, 0.042, 22.32], [5.022, 2.146, 17.176], [9.521, 10.495, 18.634], [8.635, 5.057, 18.586], [2.159, 1.719, 20.068], [7.738, 8.215, 16.906], [0.686, 10.291, 23.346], [6.407, 4.591, 14.773], [1.774, 6.938, 17.876], [9.804, 1.568, 16.756], [7.665, 9.761, 13.104], [0.785, 3.04, 16.277], [4.137, 6.64, 16.879], [8.237, 5.616, 16.619], [6.205, 6.748, 16.858], [0.335, 1.493, 13.835], [0.464, 0.041, 16.662], [6.912, 8.019, 13.622], [0.335, 5.786, 15.51], [5.43, 8.808, 14.713], [8.056, 3.257, 12.368], [5.143, 7.693, 12.367], [3.005, 9.66, 12.745], [4.918, 4.069, 13.931], [10.236, 8.896, 16.658], [5.799, 4.579, 16.576], [6.898, 6.163, 18.729], [2.377, 6.231, 15.995], [2.552, 8.219, 15.591]]}, "structure_after_r2SCAN": {"cell_angstrom": [10.5, 10.5, 29.0], "elements": "O O Si Si Si O O O Si O O Si O O Si O Si O Si Si O O O O O Si O Si O O O O Si O Si Si O O Si O O O O Si O O O O O O Si O O Si O O O O O O Si O Si O Si Si O O O Si Si O O O O O O O Hf O O Hf O Hf O Hf Hf O Hf O Hf Hf O O Hf O O O Hf O O O O O O Hf O O Hf O O Hf O O Hf O Hf O Hf O Hf Hf Hf O Hf O Hf O O O Hf O O O O O O O O O Hf O O Hf Ga O O O Zr O O Zr Ga Ga Zr O O Ga O O O O O O Zr O", "tags": "1110001110011001101110100001111000000010001001111010111100111110101110002211112111212211122112112221222112211121111121111221221112121211221111121111111111111111111111", "positions_angstrom": [[3.285, 6.434, 13.931], [10.32, 1.354, 9.188], [0.849, 6.829, 11.028], [5.177, 0.056, 6.842], [10.236, 8.836, 7.228], [8.065, 0.122, 8.541], [1.465, 1.961, 12.525], [1.568, 10.57, 10.471], [5.404, 2.084, 11.212], [1.141, 4.42, 7.621], [4.697, 5.555, 5.661], [2.551, 2.724, 11.721], [6.436, 2.696, 12.233], [2.021, 5.082, 5.256], [1.091, 3.98, 6.055], [1.886, 8.03, 11.206], [5.825, 7.259, 10.978], [6.965, 6.523, 6.804], [9.427, 10.503, 9.448], [4.83, 4.609, 9.445], [1.141, 6.169, 9.56], [5.476, 10.496, 8.405], [8.056, 6.54, 9.26], [4.266, 1.364, 6.442], [8.49, 2.088, 6.812], [3.159, 6.142, 5.787], [2.283, 10.496, 5.471], [5.327, 9.904, 9.862], [0.781, 5.901, 12.359], [2.022, 2.648, 10.15], [5.292, 5.87, 10.393], [9.384, 10.019, 6.432], [2.674, 8.983, 5.985], [4.204, 9.258, 6.562], [2.622, 1.268, 6.455], [8.585, 3.684, 6.468], [8.774, 4.814, 7.648], [2.877, 6.382, 7.374], [1.432, 1.316, 9.443], [6.706, 0.15, 6.235], [2.934, 7.616, 5.103], [1.292, 8.655, 6.816], [9.069, 1.916, 12.578], [8.154, 0.487, 6.963], [1.854, 2.555, 5.876], [8.843, 4.893, 11.463], [3.247, 4.741, 9.273], [6.102, 8.471, 9.952], [5.263, 3.167, 9.996], [9.471, 7.399, 7.035], [5.916, 3.675, 17.667], [7.084, 4.106, 5.877], [7.316, 6.983, 11.674], [8.976, 0.257, 12.55], [5.894, 0.583, 10.804], [3.929, 1.885, 11.8], [10.009, 3.853, 5.622], [5.543, 4.683, 8.025], [2.843, 4.205, 12.364], [9.804, 7.339, 10.96], [8.56, 6.351, 10.778], [5.362, 4.031, 19.134], [2.542, 9.513, 11.173], [2.164, 1.002, 8.014], [3.427, 4.769, 13.779], [2.068, 5.464, 8.437], [9.124, 10.286, 10.996], [3.816, 9.476, 10.186], [10.18, 10.48, 13.6], [8.352, 6.4, 7.667], [6.032, 5.204, 6.551], [10.206, 9.215, 8.808], [9.461, 3.672, 22.182], [1.955, 10.533, 21.563], [7.907, 4.6, 20.282], [8.008, 4.443, 13.897], [7.555, 3.503, 17.804], [3.183, 8.534, 19.903], [3.397, 8.933, 22.012], [6.394, 6.64, 14.762], [-0.0, 3.572, 14.345], [8.912, 8.974, 18.527], [10.039, 9.017, 23.827], [6.044, 4.068, 21.026], [1.986, 1.938, 23.488], [3.166, 1.897, 21.825], [9.906, 5.406, 13.694], [5.092, 6.074, 20.998], [3.777, 8.473, 13.896], [4.215, 3.715, 21.978], [8.772, 1.754, 21.978], [0.748, 0.38, 19.888], [7.436, 9.254, 19.895], [6.896, 5.089, 22.723], [6.154, 0.465, 20.884], [2.19, 3.238, 17.777], [9.852, 7.367, 21.941], [7.298, 8.08, 23.753], [6.023, 6.953, 22.802], [10.225, 3.971, 18.01], [9.966, 10.508, 21.687], [1.59, 3.889, 21.689], [2.066, 8.985, 23.642], [6.706, 2.384, 21.872], [2.564, 4.437, 15.171], [0.712, 7.259, 23.402], [1.809, 7.149, 21.703], [10.204, 2.252, 20.132], [5.967, 7.644, 19.908], [2.436, 5.426, 19.908], [1.978, 5.364, 23.711], [3.604, 1.619, 18.183], [9.751, 7.102, 18.281], [8.931, 7.264, 14.076], [8.908, 2.185, 18.518], [1.683, 10.796, 18.101], [8.805, 5.577, 21.943], [7.641, 1.435, 19.856], [1.227, 3.844, 19.602], [1.414, 1.488, 15.416], [1.071, 7.079, 19.665], [3.109, 5.51, 22.003], [0.597, 3.721, 23.383], [5.414, 8.451, 18.209], [8.468, 8.876, 22.348], [9.981, 1.756, 23.67], [3.454, 8.687, 17.788], [10.299, 5.467, 20.116], [3.992, 10.458, 17.265], [7.465, 10.67, 22.346], [9.478, 7.45, 16.012], [10.002, 5.547, 23.723], [4.643, 1.335, 19.879], [5.482, 8.725, 21.565], [7.52, 7.199, 21.335], [0.207, 8.906, 19.752], [4.027, 7.1, 23.063], [4.393, 0.357, 22.25], [5.084, 2.425, 17.128], [9.565, 10.792, 18.616], [8.706, 5.345, 18.514], [2.232, 2.032, 20.002], [7.817, 8.466, 16.819], [0.773, 10.606, 23.276], [6.412, 4.8, 14.735], [1.838, 7.195, 17.807], [9.871, 1.829, 16.716], [7.671, 9.973, 13.072], [0.837, 3.297, 16.225], [4.209, 6.9, 16.798], [8.309, 5.883, 16.546], [6.276, 7.024, 16.785], [0.324, 1.698, 13.807], [0.533, 0.312, 16.596], [6.96, 8.214, 13.573], [0.388, 6.027, 15.446], [5.479, 9.001, 14.665], [8.034, 3.396, 12.358], [5.158, 7.831, 12.341], [2.974, 9.783, 12.696], [4.938, 4.295, 13.861], [10.286, 9.179, 16.634], [5.847, 4.852, 16.536], [6.976, 6.454, 18.663], [2.436, 6.449, 15.959], [2.602, 8.439, 15.548]]}, "run_times": ["melt and quench of 2 cells with the learned potential PET-MAD, 64 runs (166 atoms): 2,154 to 4,766 s each on 4 vCPUs (AMD EPYC, Intel Xeon).", "r²SCAN relaxation, 128 runs (166 atoms): 99 to 749 s each on 16 vCPUs (AMD EPYC, Intel Xeon).", "HSE06 single point, 4 runs (166 atoms): 464 to 892 s each on 16 vCPUs (AMD EPYC, Intel Xeon)."]}